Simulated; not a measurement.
{"formula": "Ba2Fe(HP2O7)(P2O7)", "space_group": "P1", "property": "magnetic ordering temperature, exchange couplings and magnons", "method": {"name": "r²SCAN+U (U = 2.5 eV on Fe) fit to collinear orders' energies, with a classical Monte Carlo", "program": "The DFT code and UppASD 6.0.2", "known_error": "On oxides and fluorides with a U it was mostly too low, and came within a quarter of the measured ordering temperature for 7 of 9 in our first test but only 1 of 11 in a second, where it gave 0.1 to 2 times the measured one, and it was far too high for a ferromagnetic iodide."}, "notes": ["These values belong to the calculated collinear order, which may well not be the real one, and another order would have others.", "The couplings are from the energies of collinear orders, with the relaxed crystal held. 14 runs were made, in cells of up to 44 atoms. The k-meshes have 18 to 27 points.", "The model leaves out anisotropy, which can hold a collinear order against a small gain.", "The Curie–Weiss temperature is much rougher than an ordering temperature, and can have the wrong sign where couplings compete.", "A coupling's neighbours are the number of such pairs that an atom of its first site has, on average.", "With the same couplings, quantum spins S would have mean-field and Curie–Weiss temperatures (S + 1)/S times as large as these classical ones.", "With a U the couplings and magnons may still be too strong. Classical spins order too low, which can hide that in the temperature.", "The remaining notes are on the crystal's structure and ground state.", "In our tests on oxides, the gap in r²SCAN with a U missed measured ones by 0.5 eV on average, and was about as often too wide as too narrow.", "r²SCAN+U can choose the wrong magnetic order, or give one to a crystal that really has none."], "caution": "Some of these results are doubtful; see the notes after them.", "values": {"curie_temperature_K": null, "mean_field_temperature_K": null, "curie_weiss_temperature_K": -3.3, "model_keeps_the_order": false, "magnon_bandwidth_meV": null, "mean_spins_with_what_they_induce_μB": {"Fe": 5.0}, "chief_couplings": [{"pair": "Fe–Fe", "distance_Å": 4.84, "neighbours": 2, "J_meV": -0.41}, {"pair": "Fe–Fe", "distance_Å": 7.59, "neighbours": 2, "J_meV": 0.0}, {"pair": "Fe–Fe", "distance_Å": 8.65, "neighbours": 2, "J_meV": -0.01}, {"pair": "Fe–Fe", "distance_Å": 9.18, "neighbours": 2, "J_meV": 0.0}]}, "structure": {"cell": {"a": 4.843, "b": 7.591, "c": 8.648, "alpha": 108.15, "beta": 97.32, "gamma": 105.78}, "sites": [["Ba", "1a", 0, 0, 0], ["Ba", "1a", 0.2981, 0.9473, 0.4812], ["Fe", "1a", 0.1435, 0.4686, 0.7335], ["H", "1a", 0.1795, 0.4936, 0.2275], ["P", "1a", 0.5316, 0.6401, 0.1096], ["P", "1a", 0.599, 0.283, 0.8776], ["P", "1a", 0.6937, 0.6537, 0.5942], ["P", "1a", 0.7669, 0.2935, 0.3585], ["O", "1a", 0.3137, 0.6248, 0.2269], ["O", "1a", 0.3702, 0.6024, 0.6014], ["O", "1a", 0.4083, 0.3064, 0.7353], ["O", "1a", 0.4058, 0.6762, 0.9562], ["O", "1a", 0.4704, 0.1371, 0.2709], ["O", "1a", 0.4876, 0.0778, 0.8786], ["O", "1a", 0.5587, 0.4248, 0.05], ["O", "1a", 0.7249, 0.5082, 0.4232], ["O", "1a", 0.8043, 0.8583, 0.5908], ["O", "1a", 0.8211, 0.7954, 0.2052], ["O", "1a", 0.8873, 0.2615, 0.5181], ["O", "1a", 0.8855, 0.634, 0.739], ["O", "1a", 0.9239, 0.3408, 0.8756], ["O", "1a", 0.9796, 0.3128, 0.2463]], "relaxed_in": "r²SCAN+U (U = 2.5 eV on Fe)", "starting_structure": "a calculated one from the Alexandria database"}, "ground_state": {"method": "r²SCAN+U", "program": "dft", "energy_above_hull_meV_per_atom": 0, "magnetic_order": "ferromagnetic", "kind_of_order_is_decided_in_this_method": false}, "notes_on_the_results": {"notes": ["They are fitted to E = −Σ J e·e over pairs of unit vectors, so a positive J favours parallel spins. There are 6 couplings, out to 9.4 Å, which take in those of longer bonds. Of the couplings, 2 are too small to tell from none, and taken as none. The fit misses the energies by 0.00 meV per spin, where those energies span 0.85 meV per spin. One of the orders lies 0.85 meV per spin below the calculated order.", "All of one atom's couplings add up to: Fe −0.86 meV.", "Cooled in UppASD, the model ends in another collinear order, 0.86 meV per spin below this order. In that state the Fe–Fe pairs at 4.84 Å that are parallel in this order have a mean cosine of −1.00, and the Fe–Fe pairs at 8.65 Å that are parallel in this order have a mean cosine of −1.00.", "In a classical Monte Carlo (UppASD) the cooled state orders at 0.82 K, against 3.3 K in mean field. Since that state isn't the collinear order that was calculated, neither of its temperatures is given as a value.", "The remaining notes are on the crystal's structure and ground state.", "The magnetic order is undecided, since the lowest states are too close to rank with confidence.", "The gap depends on the order: in r²SCAN+U and on the same k-points, another state, with opposed spins and no net moment, has a gap that is 0.05 eV wider."]}, "run_times": {"this_property": ["r²SCAN+U single point, 14 runs (44 atoms, spin-polarised): from 29 s (18 k-points) to 80 s (3×3×3 k-mesh) on 16 vCPUs (Intel Xeon), summing to 11 min.", "UppASD, classical Heisenberg Monte Carlo temperature scan with the model's ground state (1 spin and 4 couplings per cell, supercells of some thousands of spins): 24 s on 16 vCPUs (Intel Xeon).", "Together these used 3.1 vCPU-hours."]}}